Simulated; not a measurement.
{"formula": "ZnGaAlTe4", "space_group": "I-4", "property": "second-order optical susceptibility", "method": {"name": "r²SCAN perturbation theory to third order, for the electrons at low frequency with the ions held, on the structure from r²SCAN+rVV10", "program": "The DFT code, with our own scripts for the figures over directions", "known_error": "In our tests on CdTe, ZnGeP₂, GaAs and ZnO, whose gaps in r²SCAN are under 1.5 eV, the largest entries were 1.2, 1.2, 1.35 and 3.2 times those measured with infrared light (ZnO's by Zu et al., arXiv:2304.14532), and a smaller entry was far rougher."}, "notes": ["The response has local fields but no excitons, and keeps r²SCAN's own gap, which is about 1.4 eV on its k-mesh, though a mesh can miss the band edges.", "d is half of χ⁽²⁾, in Voigt's notation with x, y and z along a, b and c. Symmetry, and Kleinman's at low frequency, gives the entries that aren't listed, and all change sign in the inverted crystal.", "A powder's d is Kurtz and Perry's root mean square over orientations, which ignores phase matching. The largest d is a size, without its sign.", "Miller's ratio is the powder's d over the cube of the mean linear susceptibility.", "The values leave out spin–orbit coupling.", "The remaining notes are on the crystal's structure and ground state.", "The gap in r²SCAN+rVV10 is typically 20 to 30% too narrow, by our tests.", "With spin–orbit coupling a gap in r²SCAN+rVV10 is usually too narrow, so it needn't be nearer the real one than the gap without."], "structure": {"cell": {"a": 5.988, "c": 11.8}, "sites": [["Zn", "2a", 0, 0, 0], ["Ga", "2b", 0, 0, 0.5], ["Al", "2c", 0, 0.5, 0.25], ["Te", "8g", 0.2336, 0.2634, 0.6335]], "relaxed_in": "r²SCAN+rVV10", "starting_structure": "a calculated one, made by putting other elements into a structure from the Materials Project or the Crystallography Open Database and relaxing it with the learned potential PET-OMat"}, "values": {"powder_d_pm_per_V": 60.8, "largest_d_with_pump_and_harmonic_polarised_alike_pm_per_V": 83.1, "light_polarised_for_that_d": "at θ = 55° from z and φ = −42° from x", "d_pm_per_V": {"d14": 71.5, "d31": -8.37}, "refractive_indices_for_light_polarised": {"across c": 2.871, "along c": 2.887}, "miller_ratio_pm_per_V": 0.158}, "ground_state": {"method": "r²SCAN+rVV10", "program": "dft", "energy_above_hull_meV_per_atom": 1, "magnetic_order": "none"}, "run_times": {"this_property": ["r²SCAN DFPT Raman tensors and χ⁽²⁾ with their ground state (7 atoms, 4×4×4 k-mesh, 9×9×9 k-mesh for the density and further k-points of its own for the field's response): 12 min on 16 vCPUs (AMD EPYC)."]}}